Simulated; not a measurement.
{"formula": "NaNi(SO4)F", "space_group": "C2/c", "property": "phonon spectrum", "method": {"name": "harmonic phonons by finite displacements in r²SCAN+U", "program": "The DFT code for the forces and phonopy 4.13 for the interpolation, with our own scripts for the force constants and sums", "known_error": "In our tests of r²SCAN on magnetic insulators, mostly with a U, the highest optical frequency at Γ, without any longitudinal shift, was typically 1% from the measured one and at worst 35% (17 crystals), and the entropy, which lacks the spins' part, up to 22% too low (4)."}, "notes": ["The force constants are from frozen waves at 6 distinct wavevectors, on a superlattice that is at least 10 Å across.", "The LO–TO splitting is from Born charges and ε∞ found by perturbation theory with PBEsol+U, on the crystal as relaxed in PBEsol+U, with a U of 6.2 eV on Ni, so the longitudinal modes and the highest frequency are less sure than the rest.", "The optical frequencies at Γ are without the shift of the longitudinal modes.", "The sums over the modes are given whether or not the crystal survives to each temperature, and leave out anharmonicity, thermal expansion and the spins' part.", "An instability between the calculated wavevectors could be missed, as could a weak one to a uniform strain.", "The Debye temperature is that of a Debye spectrum with the same mean frequency, and can lie far from the usual one, which rests on the sound waves.", "Wavevectors q are in the reciprocal axes of the conventional cell. After ≡ comes the shortest equivalent one.", "The remaining notes are on the crystal's structure and ground state.", "In our tests on oxides of divalent Mn or Ni, the gap in r²SCAN with a U was mostly too narrow, by up to 1.8 eV.", "r²SCAN+U can choose the wrong magnetic order, or give one to a crystal that really has none."], "caution": "Some of these results are doubtful; see the notes after them.", "values": {"has_imaginary_modes": null, "highest_frequency_cm-1": 1191, "optical_frequencies_at_gamma_cm-1": [17, 36, 101, 125, 136, 138, 139, 169, 173, 182, 204, 206, 206, 218, 223, 232, 233, 244, 251, 259, 262, 282, 320, 377, 431, 434, 453, 487, 506, 513, 556, 590, 614, 615, 619, 628, 631, 984, 988, 1080, 1080, 1081, 1083, 1097, 1148], "highest_longitudinal_frequency_at_gamma_cm-1": 1191, "frequencies_at_zone_boundary_cm-1": {"q = (1, 0, 0) ≡ (0, 1, 0)": [17, 31, 98, 106, 108, 126, 130, 137, 154, 164, 173, 174, 177, 182, 200, 208, 210, 216, 219, 229, 244, 256, 270, 278, 286, 328, 383, 433, 440, 441, 502, 508, 517, 556, 589, 614, 620, 620, 629, 630, 982, 985, 1080, 1082, 1102, 1114, 1117, 1185], "q = (1/2, 1/2, 0)": [32, 34, 75, 99, 115, 126, 140, 146, 153, 155, 165, 173, 180, 188, 192, 194, 203, 215, 222, 224, 234, 256, 261, 280, 292, 334, 390, 434, 438, 446, 489, 499, 523, 557, 599, 609, 617, 622, 630, 636, 984, 985, 1075, 1089, 1099, 1107, 1108, 1188], "q = (1/2, 1/2, 1/2)": [48, 49, 79, 105, 124, 128, 142, 144, 157, 160, 163, 173, 180, 181, 190, 196, 208, 214, 222, 232, 251, 260, 264, 277, 293, 294, 406, 412, 434, 442, 489, 499, 551, 554, 589, 614, 615, 622, 630, 637, 983, 986, 1074, 1088, 1089, 1096, 1125, 1182], "q = (0, 0, 1/2)": [49, 49, 71, 71, 90, 90, 130, 130, 158, 158, 172, 172, 181, 181, 201, 201, 216, 216, 238, 238, 256, 256, 274, 274, 287, 287, 398, 398, 441, 441, 496, 496, 556, 556, 610, 610, 617, 617, 630, 630, 986, 986, 1079, 1079, 1089, 1089, 1162, 1162], "q = (1, 0, 1/2) ≡ (0, 1, 1/2)": [50, 50, 118, 118, 126, 126, 136, 136, 146, 146, 170, 170, 191, 191, 198, 198, 210, 210, 227, 227, 249, 249, 273, 273, 304, 304, 404, 404, 436, 436, 496, 496, 551, 551, 601, 601, 621, 621, 630, 630, 983, 983, 1079, 1079, 1106, 1106, 1153, 1153]}, "dispersion_cm-1": {"(ζ, 0, 0)": {"ζ = 0": [0, 0, 0, 17, 36, 101, 125, 136, 138, 140, 169, 176, 189, 205, 206, 206, 223, 223, 232, 244, 251, 259, 262, 278, 303, 320, 377, 431, 434, 453, 487, 506, 513, 556, 596, 615, 615, 619, 628, 634, 984, 988, 1080, 1081, 1082, 1097, 1148, 1178], "ζ = 1/2*": [18, 45, 71, 86, 114, 122, 135, 135, 156, 159, 161, 166, 174, 188, 196, 202, 208, 215, 238, 244, 253, 256, 264, 272, 280, 324, 380, 435, 439, 443, 491, 499, 524, 556, 599, 601, 621, 623, 629, 634, 984, 984, 1079, 1087, 1100, 1106, 1128, 1172], "ζ = 1": [17, 31, 98, 106, 108, 126, 130, 137, 154, 164, 173, 174, 177, 182, 200, 208, 210, 216, 219, 229, 244, 256, 270, 278, 286, 328, 383, 433, 440, 441, 502, 508, 517, 556, 589, 614, 620, 620, 629, 630, 982, 985, 1080, 1082, 1102, 1114, 1117, 1185]}, "(0, ζ, 0)": {"ζ = 0": [0, 0, 0, 17, 36, 101, 125, 136, 138, 139, 169, 173, 182, 204, 205, 218, 221, 230, 232, 233, 244, 251, 262, 281, 282, 340, 377, 434, 449, 458, 487, 506, 513, 556, 590, 615, 619, 622, 628, 631, 985, 988, 1080, 1080, 1081, 1083, 1148, 1191], "ζ = 1/2": [16, 28, 53, 68, 116, 128, 129, 143, 148, 161, 164, 167, 186, 189, 191, 201, 214, 214, 216, 229, 240, 257, 271, 283, 287, 331, 393, 432, 441, 451, 494, 506, 515, 556, 589, 615, 619, 622, 626, 633, 984, 986, 1071, 1084, 1091, 1103, 1133, 1190], "ζ = 1": [17, 31, 98, 106, 108, 126, 130, 137, 154, 164, 173, 174, 177, 182, 200, 208, 210, 216, 219, 229, 244, 256, 270, 278, 286, 328, 383, 433, 440, 441, 502, 508, 517, 556, 589, 614, 620, 620, 629, 630, 982, 985, 1080, 1082, 1102, 1114, 1117, 1185]}, "(0, 0, ζ)": {"ζ = 0": [0, 0, 0, 36, 77, 101, 125, 136, 138, 140, 169, 174, 194, 205, 205, 206, 223, 229, 232, 244, 251, 252, 259, 262, 285, 320, 377, 431, 434, 453, 487, 506, 513, 574, 609, 615, 615, 619, 628, 632, 984, 988, 1080, 1080, 1081, 1097, 1148, 1170], "ζ = 1/4*": [34, 41, 45, 63, 87, 101, 110, 131, 146, 158, 167, 172, 191, 195, 202, 204, 220, 222, 235, 238, 252, 256, 266, 269, 282, 309, 382, 419, 436, 448, 489, 503, 531, 571, 609, 613, 616, 619, 629, 631, 985, 987, 1079, 1080, 1084, 1095, 1153, 1168], "ζ = 1/2": [49, 49, 71, 71, 90, 90, 130, 130, 158, 158, 172, 172, 181, 181, 201, 201, 216, 216, 238, 238, 256, 256, 274, 274, 287, 287, 398, 398, 441, 441, 496, 496, 556, 556, 610, 610, 617, 617, 630, 630, 986, 986, 1079, 1079, 1089, 1089, 1162, 1162]}}, "density_of_states": {"bin_width_cm-1": 100, "percent_of_modes": [8, 24, 21, 4, 10, 7, 11, 0, 0, 4, 7, 6]}, "mean_frequency_cm-1": 434, "mean_frequency_by_element_cm-1": {"Na": 168, "Ni": 221, "S": 685, "O": 515, "F": 338}, "debye_temperature_of_the_mean_frequency_K": 832, "widest_gap_cm-1": 344, "branch_groups": [{"branches": 26, "range_cm-1": [0, 340], "kinetic_energy_percent": {"O": 39, "Na": 22, "Ni": 21, "F": 11}}, {"branches": 4, "range_cm-1": [377, 458], "kinetic_energy_percent": {"O": 51, "F": 34}}, {"branches": 10, "range_cm-1": [487, 638], "kinetic_energy_percent": {"O": 66, "F": 17, "S": 13}}, {"branches": 2, "range_cm-1": [982, 988], "kinetic_energy_percent": {"O": 99}}, {"branches": 6, "range_cm-1": [1071, 1191], "kinetic_energy_percent": {"O": 55, "S": 44}}], "zero_point_energy_meV_per_atom": 80.7, "vibrational_free_energy_meV_per_atom": {"50 K": 80, "100 K": 78, "200 K": 68, "298 K": 51, "600 K": -35, "1000 K": -201}, "vibrational_entropy_J_per_K_mol_atoms": {"50 K": 1.9, "100 K": 5.8, "200 K": 13.5, "298 K": 19.9, "600 K": 33.8, "1000 K": 45.6}, "isochoric_heat_capacity_J_per_K_mol_atoms": {"50 K": 3.3, "100 K": 8.2, "200 K": 14.2, "298 K": 17.5, "600 K": 22.1, "1000 K": 23.8}, "isochoric_specific_heat_at_298_K_J_per_g_K": 0.712, "mean_on_site_force_constant_N_per_m": {"Na": 55, "Ni": 220, "S": 1215, "O": 358, "F": 158}, "rms_displacement_along_one_axis_at_298_K_Å": null, "rms_displacement_along_one_axis_at_0_K_Å": null, "rms_displacement_by_axis_at_298_K_Å": null}, "structure": {"cell": {"a": 6.593, "b": 8.536, "c": 7.094, "beta": 114.74}, "sites": [["Na", "4e", 0, 0.3365, 0.25], ["Ni", "4a", 0, 0, 0], ["S", "4e", 0, 0.6824, 0.25], ["O", "8f", 0.1068, 0.2186, 0.6447], ["O", "8f", 0.1682, 0.4206, 0.906], ["F", "4e", 0, 0.0864, 0.25]], "relaxed_in": "r²SCAN+U (U = 2.4 eV on Ni)", "starting_structure": "a calculated one from the Materials Cloud three-dimensional crystals database, as copied in the data set Massive Atomic Diversity"}, "ground_state": {"method": "r²SCAN+U", "program": "dft", "energy_above_hull_meV_per_atom": 0, "magnetic_order": "antiferromagnetic"}, "notes_on_the_results": {"notes": ["No mode is imaginary at the wavevectors that were calculated. Between them the interpolation dips to 35i cm⁻¹ in a few modes, which is probably its own error. Calculated directly at q = (0, 1/2, 0), where it gave 33i, the lowest mode is 16 cm⁻¹.", "The zone's boundary is listed only where a wave doubles the cell. The softest mode there has 90% of its kinetic energy on Na, and moves the atoms mostly along c. Na moves furthest.", "The displacements are unsettled and may be far off, and the sums at 50 to 200 K are less sure than the rest, since they rest on the longest waves, which the interpolation makes too soft.", "A mode at Γ or on the zone's boundary is too soft, beside the calculation's noise, to be sure of its frequency or that it's real.", "The forces are those of its calculated antiferromagnetic order at 0 K.", "The dispersion's lines are in the reciprocal axes of the conventional cell, and run from Γ up to the wave that doubles the primitive cell. A point with * is interpolated, which is least sure for the lowest branches, and can make a real mode imaginary. At ζ = 0 the longitudinal modes have their shift for that direction. Here the interpolation may well make the lowest modes too soft."]}, "run_times": {"this_property": ["r²SCAN+U single point, 136 runs (spin-polarised): from 12 s (32 atoms, 24 k-points) to 88 s (64 atoms, 16 k-points) on 16 vCPUs, summing to 66 min.", "PBEsol+U single point (32 atoms, 24 k-points, spin-polarised): 16 s on 4 vCPUs (AMD EPYC).", "PBEsol+U single point (32 atoms, 120 k-points, spin-polarised): 15 s on 16 vCPUs (AMD EPYC).", "PBEsol+U relaxation (32 atoms, 24 k-points, spin-polarised, 6 steps): 12 s on 16 vCPUs (AMD EPYC).", "PBEsol+U single point with band energies, 2 runs (32 atoms, 120 k-points, spin-polarised): 22 s (bands at 21 k-points) and 42 s (bands at 78 k-points) on 16 vCPUs (AMD EPYC).", "PBEsol+U DFPT permittivity and Born charges with their ground state (32 atoms, 24 k-points, further k-points of its own for the field's response, spin-polarised): 53 s on 16 vCPUs (AMD EPYC).", "phonopy, phonon spectrum and thermal properties from given force constants (16 atoms): 6 s on 4 vCPUs (AMD EPYC).", "phonopy, phonon density of states from given force constants (16 atoms): 3 s on 4 vCPUs (AMD EPYC).", "phonopy, phonon dispersion from given force constants (16 atoms): 1 s on 4 vCPUs (AMD EPYC).", "Together these used 18 vCPU-hours."]}}